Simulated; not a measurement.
{"formula": "Cr(BF4)2", "space_group": "C2/c", "property": "phonon spectrum", "method": {"name": "harmonic phonons by finite displacements in r²SCAN+U", "program": "The DFT code for the forces and phonopy 4.13 for the interpolation, with our own scripts for the force constants and sums", "known_error": "In our tests of r²SCAN on magnetic insulators, mostly with a U, the highest optical frequency at Γ, without any longitudinal shift, was typically 1% from the measured one and at worst 35% (17 crystals), and the entropy, which lacks the spins' part, up to 22% too low (4)."}, "notes": ["The force constants are from frozen waves at 6 distinct wavevectors, on a superlattice that is at least 11 Å across.", "The LO–TO splitting is from Born charges and ε∞ found by perturbation theory with PBEsol+U, on the crystal as relaxed in PBEsol+U, with a U of 2.8 eV on Cr, so the longitudinal modes and the highest frequency are less sure than the rest.", "The optical frequencies at Γ are without the shift of the longitudinal modes.", "The sums over the modes are given whether or not the crystal survives to each temperature, and leave out anharmonicity, thermal expansion and the spins' part.", "An instability between the calculated wavevectors could be missed, as could a weak one to a uniform strain.", "The Debye temperature is that of a Debye spectrum with the same mean frequency, and can lie far from the usual one, which rests on the sound waves.", "Wavevectors q are in the reciprocal axes of the conventional cell.", "The remaining notes are on the crystal's structure and ground state.", "In our tests on five chlorides and bromides, the gap in r²SCAN with a U was up to 1.5 eV too narrow. We have tested no fluoride, whose gap may be several eV too narrow.", "r²SCAN+U can choose the wrong magnetic order, or give one to a crystal that really has none."], "caution": "Some of these results are doubtful; see the notes after them.", "structure": {"cell": {"a": 9.441, "b": 6.618, "c": 9.23, "beta": 112.28}, "sites": [["Cr", "4e", 0, 0.2423, 0.25], ["B", "8f", 0.1963, 0.0189, 0.5624], ["F", "8f", 0.1377, 0.1749, 0.617], ["F", "8f", 0.1431, 0.0323, 0.3941], ["F", "8f", 0.1387, 0.4634, 0.3795], ["F", "8f", 0.1591, 0.1683, 0.1026]], "relaxed_in": "r²SCAN+U (U = 1 eV on Cr)", "starting_structure": "a calculated one from the Alexandria database"}, "values": {"has_imaginary_modes": false, "highest_frequency_cm-1": 1279, "optical_frequencies_at_gamma_cm-1": [61, 70, 71, 86, 88, 94, 101, 104, 115, 118, 126, 132, 138, 143, 143, 154, 157, 159, 162, 168, 191, 203, 230, 270, 280, 299, 300, 344, 354, 362, 367, 379, 419, 422, 423, 501, 502, 519, 520, 521, 526, 527, 534, 535, 555, 558, 563, 741, 754, 755, 761, 866, 871, 883, 954, 1025, 1040, 1042, 1102, 1197, 1205, 1220, 1222], "highest_longitudinal_frequency_at_gamma_cm-1": 1279, "frequencies_at_zone_boundary_cm-1": {"q = (1, 0, 0)": [32, 61, 62, 69, 70, 77, 88, 96, 104, 110, 112, 113, 114, 121, 127, 131, 134, 144, 146, 153, 158, 165, 173, 202, 217, 233, 284, 289, 292, 298, 351, 360, 363, 364, 384, 414, 417, 426, 502, 509, 517, 519, 520, 525, 526, 535, 539, 552, 556, 564, 749, 755, 755, 759, 842, 881, 896, 952, 1030, 1077, 1093, 1095, 1187, 1205, 1219, 1259], "q = (1/2, 1/2, 1/2)": [33, 47, 65, 67, 69, 77, 83, 98, 101, 102, 110, 112, 112, 121, 127, 136, 136, 145, 148, 156, 157, 162, 170, 200, 204, 236, 278, 281, 295, 302, 348, 355, 364, 367, 384, 414, 419, 426, 501, 507, 517, 519, 520, 526, 531, 533, 544, 549, 553, 567, 748, 752, 757, 761, 857, 878, 899, 947, 1037, 1056, 1058, 1089, 1203, 1213, 1238, 1259], "q = (1/2, 1/2, 0)": [33, 51, 54, 68, 74, 85, 85, 89, 99, 103, 105, 112, 120, 122, 132, 132, 138, 140, 145, 154, 158, 164, 192, 192, 204, 222, 282, 291, 291, 297, 348, 354, 359, 363, 406, 411, 419, 421, 502, 506, 518, 520, 520, 525, 527, 536, 547, 551, 557, 560, 747, 752, 754, 758, 871, 884, 905, 928, 1030, 1041, 1066, 1096, 1203, 1215, 1231, 1265], "q = (0, 0, 1/2)": [40, 40, 48, 48, 77, 77, 93, 93, 100, 100, 106, 106, 119, 119, 132, 132, 136, 136, 154, 154, 164, 164, 193, 193, 212, 212, 281, 281, 305, 305, 349, 349, 363, 363, 403, 403, 428, 428, 501, 501, 520, 520, 525, 525, 528, 528, 549, 549, 560, 560, 747, 747, 759, 759, 874, 874, 953, 953, 1041, 1041, 1098, 1098, 1201, 1201, 1222, 1222], "q = (1, 0, 1/2)": [44, 44, 76, 76, 81, 81, 93, 93, 105, 105, 115, 115, 118, 118, 127, 127, 136, 136, 153, 153, 157, 157, 196, 196, 214, 214, 288, 288, 293, 293, 354, 354, 360, 360, 408, 408, 417, 417, 505, 505, 518, 518, 519, 519, 533, 533, 549, 549, 558, 558, 752, 752, 756, 756, 862, 862, 922, 922, 1057, 1057, 1094, 1094, 1192, 1192, 1243, 1243]}, "dispersion_cm-1": {"(ζ, 0, 0)": {"ζ = 0": [0, 0, 0, 61, 70, 71, 86, 88, 94, 104, 104, 115, 118, 126, 132, 143, 143, 145, 154, 157, 159, 164, 171, 191, 203, 230, 270, 280, 300, 326, 344, 354, 362, 367, 379, 419, 423, 437, 501, 502, 519, 520, 521, 526, 531, 535, 535, 555, 558, 563, 745, 754, 755, 761, 866, 883, 953, 954, 1040, 1042, 1085, 1102, 1197, 1205, 1220, 1223], "ζ = 1/2*": [27, 34, 51, 68, 71, 91, 94, 94, 99, 101, 104, 113, 120, 127, 129, 130, 133, 141, 148, 154, 160, 160, 189, 199, 208, 215, 283, 287, 294, 308, 351, 351, 361, 363, 405, 406, 419, 429, 500, 504, 518, 519, 520, 523, 529, 535, 548, 550, 556, 563, 749, 750, 756, 759, 865, 869, 926, 953, 1034, 1064, 1089, 1099, 1191, 1201, 1221, 1244], "ζ = 1": [32, 61, 62, 69, 70, 77, 88, 96, 104, 110, 112, 113, 114, 121, 127, 131, 134, 144, 146, 153, 158, 165, 173, 202, 217, 233, 284, 289, 292, 298, 351, 360, 363, 364, 384, 414, 417, 426, 502, 509, 517, 519, 520, 525, 526, 535, 539, 552, 556, 564, 749, 755, 755, 759, 842, 881, 896, 952, 1030, 1077, 1093, 1095, 1187, 1205, 1219, 1259]}, "(0, ζ, 0)": {"ζ = 0": [0, 0, 0, 61, 70, 73, 86, 88, 94, 101, 104, 115, 121, 126, 132, 138, 143, 143, 154, 157, 159, 162, 168, 191, 203, 230, 270, 280, 299, 313, 344, 354, 362, 371, 379, 419, 422, 423, 501, 503, 519, 520, 521, 526, 527, 534, 535, 558, 563, 566, 741, 755, 757, 761, 866, 871, 883, 960, 1025, 1040, 1042, 1119, 1197, 1220, 1222, 1279], "ζ = 1/2*": [28, 43, 49, 67, 76, 85, 90, 92, 99, 100, 102, 117, 118, 120, 128, 133, 138, 148, 149, 153, 154, 158, 169, 201, 202, 236, 281, 281, 295, 305, 350, 352, 362, 370, 383, 416, 417, 426, 501, 507, 519, 519, 521, 526, 530, 535, 544, 551, 551, 567, 744, 755, 755, 761, 850, 883, 893, 952, 1025, 1049, 1058, 1099, 1205, 1207, 1234, 1273], "ζ = 1": [32, 61, 62, 69, 70, 77, 88, 96, 104, 110, 112, 113, 114, 121, 127, 131, 134, 144, 146, 153, 158, 165, 173, 202, 217, 233, 284, 289, 292, 298, 351, 360, 363, 364, 384, 414, 417, 426, 502, 509, 517, 519, 520, 525, 526, 535, 539, 552, 556, 564, 749, 755, 755, 759, 842, 881, 896, 952, 1030, 1077, 1093, 1095, 1187, 1205, 1219, 1259]}, "(0, 0, ζ)": {"ζ = 0": [0, 0, 0, 61, 70, 71, 86, 89, 94, 104, 104, 115, 118, 126, 132, 143, 143, 148, 154, 157, 159, 165, 175, 191, 203, 230, 270, 280, 300, 322, 344, 354, 362, 367, 379, 419, 423, 436, 501, 502, 519, 520, 521, 526, 529, 535, 537, 555, 558, 563, 742, 754, 755, 761, 866, 883, 951, 954, 1040, 1042, 1089, 1102, 1197, 1205, 1220, 1223], "ζ = 1/4*": [23, 23, 47, 60, 60, 76, 84, 94, 97, 101, 111, 113, 115, 126, 130, 131, 141, 144, 153, 153, 162, 167, 183, 198, 199, 225, 273, 288, 295, 317, 346, 352, 362, 365, 387, 418, 422, 434, 501, 502, 520, 520, 522, 526, 528, 531, 543, 553, 558, 562, 744, 751, 757, 761, 868, 881, 952, 954, 1040, 1041, 1092, 1101, 1198, 1204, 1221, 1223], "ζ = 1/2": [40, 40, 48, 48, 77, 77, 93, 93, 100, 100, 106, 106, 119, 119, 132, 132, 136, 136, 154, 154, 164, 164, 193, 193, 212, 212, 281, 281, 305, 305, 349, 349, 363, 363, 403, 403, 428, 428, 501, 501, 520, 520, 525, 525, 528, 528, 549, 549, 560, 560, 747, 747, 759, 759, 874, 874, 953, 953, 1041, 1041, 1098, 1098, 1201, 1201, 1222, 1222]}}, "density_of_states": {"bin_width_cm-1": 100, "percent_of_modes": [13, 23, 9, 8, 5, 18, 0, 6, 4, 2, 5, 2, 5]}, "mean_frequency_cm-1": 447, "mean_frequency_by_element_cm-1": {"Cr": 212, "B": 896, "F": 365}, "debye_temperature_of_the_mean_frequency_K": 858, "widest_gap_cm-1": 174, "branch_groups": [{"branches": 26, "range_cm-1": [0, 236], "kinetic_energy_percent": {"F": 81, "Cr": 13}}, {"branches": 4, "range_cm-1": [270, 330], "kinetic_energy_percent": {"F": 55, "Cr": 43}}, {"branches": 4, "range_cm-1": [344, 371], "kinetic_energy_percent": {"F": 94}}, {"branches": 4, "range_cm-1": [379, 441], "kinetic_energy_percent": {"F": 90}}, {"branches": 2, "range_cm-1": [500, 509], "kinetic_energy_percent": {"F": 91}}, {"branches": 10, "range_cm-1": [517, 567], "kinetic_energy_percent": {"F": 92}}, {"branches": 4, "range_cm-1": [741, 762], "kinetic_energy_percent": {"F": 93}}, {"branches": 8, "range_cm-1": [842, 1124], "kinetic_energy_percent": {"B": 79, "F": 20}}, {"branches": 4, "range_cm-1": [1187, 1279], "kinetic_energy_percent": {"B": 77, "F": 23}}], "zero_point_energy_meV_per_atom": 83.2, "vibrational_free_energy_meV_per_atom": {"50 K": 83, "100 K": 80, "200 K": 69, "298 K": 51, "600 K": -36, "1000 K": -205}, "vibrational_entropy_J_per_K_mol_atoms": {"50 K": 2.5, "100 K": 6.8, "200 K": 14.5, "298 K": 20.6, "600 K": 34.4, "1000 K": 46.1}, "isochoric_heat_capacity_J_per_K_mol_atoms": {"50 K": 4.3, "100 K": 8.5, "200 K": 13.7, "298 K": 17.1, "600 K": 21.9, "1000 K": 23.7}, "isochoric_specific_heat_at_298_K_J_per_g_K": 0.834, "mean_on_site_force_constant_N_per_m": {"Cr": 196, "B": 589, "F": 231}, "rms_displacement_along_one_axis_at_298_K_Å": null, "rms_displacement_along_one_axis_at_0_K_Å": null, "rms_displacement_by_axis_at_298_K_Å": null}, "ground_state": {"method": "r²SCAN+U", "program": "dft", "energy_above_hull_meV_per_atom": 11, "magnetic_order": "ferromagnetic", "kind_of_order_is_decided_in_this_method": false}, "notes_on_the_results": {"notes": ["No mode is imaginary at the wavevectors that were calculated. Between them the interpolation dips to 12i cm⁻¹ in a few modes, which is probably its own error. Calculated directly at q = (1/3, 0, −1/6), where it gave 11i, the lowest mode is 12 cm⁻¹.", "The zone's boundary is listed only where a wave doubles the cell. The softest mode there has 71% of its kinetic energy on F, 19% on Cr and 11% on B, and moves the atoms mostly along b.", "The displacements are unsettled and may be far off, and the sums at 50 to 200 K are less sure than the rest, since they rest on the longest waves, which the interpolation makes too soft.", "The forces are those of its calculated ferromagnetic order at 0 K.", "The dispersion's lines are in the reciprocal axes of the conventional cell, and run from Γ up to the wave that doubles the primitive cell. A point with * is interpolated, which is least sure for the lowest branches, and can make a real mode imaginary. At ζ = 0 the longitudinal modes have their shift for that direction. Here the interpolation may well make the lowest modes too soft.", "The remaining notes are on the crystal's structure and ground state.", "The crystal lies 11 meV per atom above another structure of this formula, one from our own calculations in space group C2/m.", "The magnetic order is undecided, since the lowest states are too close to rank with confidence.", "The gap depends on the order: in r²SCAN+U and on the same k-points, another state, with opposed spins and no net moment, has a gap that is 0.08 eV wider."]}, "run_times": {"this_property": ["r²SCAN+U single point, 170 runs (spin-polarised): from 19 s (22 atoms, 120 k-points) to 3.7 min (132 atoms, 15 k-points) on 16 vCPUs (AMD EPYC), summing to 3.7 h.", "PBEsol+U single point, 4 runs (22 atoms, spin-polarised): from 12 s (24 k-points, light settings) to 19 s (48 k-points) on 4 vCPUs (AMD EPYC), summing to 62 s.", "PBEsol+U search for the lowest filling of the orbitals, 2 runs (22 atoms, spin-polarised, light settings): 10 s (12 k-points) and 15 s (15 k-points) on 4 vCPUs (AMD EPYC).", "PBEsol+U relaxation, 3 runs (22 atoms, spin-polarised): from 11 s (45 k-points, 2 steps) to 25 s (48 k-points, 10 steps) on 16 vCPUs (AMD EPYC), summing to 54 s.", "PBEsol+U single point with band energies, 3 runs (22 atoms, 147 k-points, spin-polarised): from 15 s (bands at 15 k-points) to 22 s (bands at 77 k-points) on 16 vCPUs (AMD EPYC), summing to 53 s.", "PBEsol+U DFPT permittivity and Born charges with their ground state (22 atoms, 63 k-points, further k-points of its own for the field's response, spin-polarised): 40 s on 16 vCPUs (AMD EPYC).", "phonopy, phonon spectrum and thermal properties from given force constants (22 atoms): 7 s on 4 vCPUs (AMD EPYC).", "phonopy, phonon density of states from given force constants (22 atoms): 3 s on 4 vCPUs (AMD EPYC).", "phonopy, phonon dispersion from given force constants (22 atoms): 2 s on 4 vCPUs (AMD EPYC).", "Together these used 60 vCPU-hours."]}}